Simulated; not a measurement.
{"material": "amorphous SiO₂/largely crystalline HfO₂ with an oxide layer of 75% La and 25% Tc", "family": "dipole layers between amorphous silica and largely crystalline hafnia", "design": {"dopant": "La", "codopant": "Tc", "share": 25}, "added_cations_1e14_per_cm2": {"La": 5.44, "Tc": 1.81}, "method": "Learned potentials made this structure. NEP89 quenched the two films, and PET-MAD relaxed them, and then, with every mass set to 25 u, melted the middle of the stack at 5000 K, held it at 3200 K for 4.5 ps, cooled it to 1400 K in 9 ps and then to 100 K, and relaxed it. r²SCAN at 500 eV (PAW, Γ point, dipole correction) then relaxed it for up to 12 steps, towards 0.12 eV/Å. Atoms tagged 0 stayed where the potentials put them, and those tagged 2 moved as one body. The undoped stacks' and crystalline oxides' values were calculated beforehand in the DFT code, with the same PAW files. A threshold shift is the vacuum step of a blank, which is the same stack with a layer of HfO₂, less this stack's. In trials with Tc alone, no chain of bonds joined the silica to the hafnia in 8 of 11 cells. The shift of such a cell is that of two separate faces with the oxide between them, and not of a bonded gate stack.", "check_against_measurements": "This method missed its check: for six elements, differences between mean shifts were 0.32 V off, where 0.25 was allowed and predicting no change gives 0.44. That supports a large change's direction, and not its size. The other quantities are unchecked. No measured shift was compared for Tc.", "limits": "There is no silicon channel, gate metal or fixed charge, and the layer was put at the interface by hand. The potentials have no explicit long-range electrostatics. PET-MAD's energies favour large dipoles more than r²SCAN's do, so it probably exaggerates differences between layers. The slab's free faces can set its gap. The melt's height is fixed by an assumed volume for each oxide, which the added thickness mostly repeats.", "note": "This is one small glass. Its step scatters from glass to glass by 0.6 to 1.2 V, depending on the layer, so only the mean of many is a prediction. A state's shares are as the DFT code divides it among the atoms, and another division would give other shares.", "zero_of_the_shifts": "The blank only adds HfO₂ to HfO₂, which should shift nothing, yet its vacuum step lies 0.26 ± 0.05 V from that of the stack with no layer, for an unknown cause. So the zero of these shifts is unsure by about that much, and those from the blank were mostly more negative than the measured ones.", "threshold_shift_of_all_cells_V": {"mean": -0.511, "standard_error": 0.071, "cells": 113, "mean_from_the_stack_with_no_layer": -0.247}, "r2SCAN": {"vacuum_step_hafnia_less_silica_eV": -0.814, "slab_gap_eV": 1.284, "highest_filled_state_shares": {"O": 0.94, "Si": 0.0, "Hf": 0.04, "La": 0.02, "Tc": 0.0}, "lowest_empty_state_shares": {"O": 0.51, "Si": 0.01, "Hf": 0.0, "La": 0.0, "Tc": 0.47}, "threshold_shift_V": -0.276, "largest_force_left_eV_per_angstrom": 1.381, "dopants": {"La": {"effective_coordination_number": 5.6, "oxygen_bond_angstrom": 2.434, "share_of_its_oxygens_on_Si": 0.34, "share_of_its_oxygens_on_Hf": 0.59}, "Tc": {"effective_coordination_number": 3.88, "oxygen_bond_angstrom": 1.704, "share_of_its_oxygens_on_Si": 0.25, "share_of_its_oxygens_on_Hf": 0.0}}, "Si_O_Si_bridges": 43, "oxygens_on_one_Si": 10, "O_O_bonds": 0}, "structure_from_the_learned_potentials": {"cell_angstrom": [10.5, 10.5, 30.0], "elements": "O O O Si O O Si Si O O O O O O Si O O Si Si O O O Si O O Si Si Si Si O O O Si Si O O O O O O O O O Si O Si O O O O O O Si Si Si O Si O Si O Si O O Si O Si Si O O O O O O O Hf Hf O O O Hf O O O Hf O Hf Hf O O O O Hf O Hf O O Hf O Hf O Hf O O Hf O Hf O O O O O O Hf O O O O Hf Hf Hf O O O O O Hf O Hf O O O Hf Hf Hf O O Hf O Hf O O O O O O O O O O La O O O O La La O O O O La O O Tc O Tc La La", "tags": "010101000100110001111001111100000010100001110011001100111000000011110011212111122111122221111111211112222122122221112211222111121211211221221121111111111111111111111111", "positions_angstrom": [[1.491, 1.993, 8.642], [2.252, 4.613, 9.895], [9.067, 2.102, 5.136], [5.732, 8.617, 13.443], [9.126, 8.83, 7.294], [4.029, 5.099, 14.579], [10.117, 4.784, 8.018], [3.852, 3.66, 6.305], [1.049, 8.034, 7.36], [4.062, 5.395, 11.788], [8.272, 7.332, 5.293], [5.706, 0.946, 7.863], [7.582, 2.064, 9.635], [0.463, 10.085, 8.798], [5.2, 6.271, 6.92], [8.322, 10.027, 5.098], [3.523, 3.583, 7.865], [0.83, 0.861, 9.696], [2.674, 5.84, 10.932], [9.093, 3.426, 11.559], [5.037, 8.618, 9.843], [2.605, 4.09, 5.393], [10.39, 8.672, 8.296], [1.943, 0.524, 10.831], [9.123, 6.031, 11.522], [8.578, 1.922, 11.011], [6.43, 8.96, 10.51], [8.632, 4.729, 10.636], [1.323, 4.971, 5.767], [8.034, 4.657, 5.49], [4.728, 7.453, 5.914], [4.507, 6.543, 8.367], [7.152, 0.854, 8.614], [3.943, 8.838, 6.21], [2.828, 7.251, 10.079], [4.949, 4.838, 6.215], [9.889, 4.695, 9.571], [9.481, 3.463, 7.314], [6.614, 1.457, 5.417], [8.233, 0.871, 7.395], [0.058, 4.29, 5.028], [7.154, 10.094, 9.613], [9.188, 4.591, 14.44], [3.898, 7.864, 9.026], [1.112, 4.947, 7.395], [1.286, 8.006, 5.748], [9.936, 1.227, 10.483], [3.503, 2.466, 10.233], [4.82, 10.1, 5.783], [6.773, 6.34, 7.181], [7.122, 4.638, 10.262], [10.004, 7.764, 9.585], [9.26, 3.594, 5.697], [5.319, 1.043, 6.273], [2.587, 3.211, 9.109], [5.57, 7.015, 13.332], [2.829, 1.688, 11.62], [9.29, 6.03, 7.378], [9.034, 8.709, 5.669], [0.013, 8.662, 5.02], [8.076, 6.075, 6.297], [2.578, 8.879, 5.359], [1.52, 6.485, 5.27], [8.101, 0.973, 5.772], [6.752, 9.265, 14.485], [4.86, 5.514, 13.287], [9.063, 7.514, 10.868], [9.554, 8.527, 12.058], [3.565, 8.89, 7.789], [4.25, 2.17, 5.877], [6.05, 9.318, 12.031], [7.518, 7.77, 10.53], [6.958, 5.437, 24.274], [6.207, 0.186, 20.884], [4.246, 5.674, 24.374], [1.962, 7.579, 19.772], [8.9, 10.286, 19.434], [6.123, 4.437, 13.118], [4.739, 7.652, 16.518], [4.363, 1.771, 24.413], [8.27, 0.322, 24.416], [2.152, 8.341, 15.917], [7.763, 4.13, 21.278], [6.935, 0.551, 18.899], [0.456, 10.32, 21.15], [7.028, 7.364, 23.587], [1.464, 3.63, 22.805], [5.325, 7.387, 24.807], [0.044, 3.554, 24.393], [3.952, 10.341, 16.662], [5.154, 7.187, 20.288], [9.826, 1.604, 20.437], [0.727, 4.503, 17.456], [1.564, 3.798, 19.048], [8.483, 1.328, 22.036], [5.883, 2.181, 15.129], [9.621, 9.144, 24.209], [0.338, 7.16, 21.071], [4.124, 5.365, 20.561], [8.103, 5.085, 18.875], [9.143, 5.518, 20.679], [8.087, 8.122, 24.98], [8.373, 6.247, 22.443], [9.236, 5.174, 23.968], [5.753, 2.02, 22.98], [9.632, 8.81, 20.661], [2.777, 2.18, 23.332], [4.956, 5.461, 22.559], [7.608, 0.174, 16.985], [2.392, 5.086, 23.811], [3.041, 0.063, 24.573], [8.545, 9.077, 22.499], [6.448, 3.942, 22.826], [3.075, 9.372, 19.446], [3.482, 9.752, 22.191], [8.168, 2.168, 19.397], [10.32, 6.834, 24.453], [4.236, 9.0, 24.043], [2.441, 0.682, 18.329], [7.458, 3.614, 14.499], [4.694, 3.721, 24.888], [5.554, 0.081, 24.534], [8.081, 3.361, 23.872], [5.351, 3.738, 20.919], [8.345, 7.37, 20.046], [6.727, 3.659, 19.461], [2.486, 4.067, 21.017], [9.448, 1.866, 23.75], [5.273, 4.984, 18.661], [0.268, 0.416, 24.361], [10.301, 3.795, 20.112], [4.848, 9.132, 20.621], [6.89, 0.181, 22.908], [7.1, 0.658, 15.165], [0.356, 8.394, 18.906], [2.939, 7.414, 24.269], [1.75, 0.284, 22.84], [8.564, 7.484, 16.987], [1.356, 6.891, 23.062], [5.861, 8.835, 22.64], [0.421, 1.988, 22.249], [0.057, 5.114, 22.403], [0.898, 8.86, 23.176], [2.825, 6.952, 21.494], [7.008, 4.46, 16.184], [10.021, 9.669, 14.584], [5.839, 9.316, 18.81], [1.114, 1.709, 19.405], [8.499, 1.891, 14.736], [9.751, 9.451, 17.169], [1.689, 8.96, 13.059], [0.16, 7.004, 14.345], [1.509, 6.056, 11.993], [5.841, 2.152, 18.341], [6.666, 7.101, 18.351], [9.328, 5.367, 16.711], [7.505, 1.51, 12.109], [2.998, 2.616, 17.962], [2.577, 5.818, 19.074], [4.217, 9.08, 14.073], [5.674, 2.939, 11.287], [1.2, 0.175, 17.059], [1.785, 2.661, 12.358], [3.756, 8.849, 15.811], [4.207, 1.408, 12.346], [0.154, 8.497, 13.516], [4.692, 3.718, 16.618], [0.532, 4.372, 13.073]]}, "structure_after_r2SCAN": {"cell_angstrom": [10.5, 10.5, 30.0], "elements": "O O O Si O O Si Si O O O O O O Si O O Si Si O O O Si O O Si Si Si Si O O O Si Si O O O O O O O O O Si O Si O O O O O O Si Si Si O Si O Si O Si O O Si O Si Si O O O O O O O Hf Hf O O O Hf O O O Hf O Hf Hf O O O O Hf O Hf O O Hf O Hf O Hf O O Hf O Hf O O O O O O Hf O O O O Hf Hf Hf O O O O O Hf O Hf O O O Hf Hf Hf O O Hf O Hf O O O O O O O O O O La O O O O La La O O O O La O O Tc O Tc La La", "tags": "010101000100110001111001111100000010100001110011001100111000000011110011212111122111122221111111211112222122122221112211222111121211211221221121111111111111111111111111", "positions_angstrom": [[1.491, 1.993, 8.642], [2.182, 4.609, 9.849], [9.067, 2.102, 5.136], [5.678, 9.048, 13.226], [9.126, 8.83, 7.294], [3.994, 5.292, 14.054], [10.117, 4.784, 8.018], [3.852, 3.66, 6.305], [1.049, 8.034, 7.36], [4.193, 5.586, 11.444], [8.272, 7.332, 5.293], [5.706, 0.946, 7.863], [7.561, 1.888, 9.806], [0.493, 10.053, 8.871], [5.2, 6.271, 6.92], [8.322, 10.027, 5.098], [3.523, 3.583, 7.865], [0.892, 0.868, 9.703], [2.619, 5.839, 10.856], [8.844, 3.406, 11.607], [4.872, 8.564, 9.958], [2.605, 4.09, 5.393], [10.39, 8.672, 8.296], [2.026, 0.617, 10.836], [9.002, 6.004, 11.389], [8.658, 1.832, 11.096], [6.352, 8.958, 10.376], [8.606, 4.662, 10.555], [1.323, 4.971, 5.767], [8.034, 4.657, 5.49], [4.728, 7.453, 5.914], [4.507, 6.543, 8.367], [7.152, 0.854, 8.614], [3.943, 8.838, 6.21], [2.62, 7.234, 9.938], [4.949, 4.838, 6.215], [9.911, 4.582, 9.567], [9.481, 3.463, 7.314], [6.614, 1.457, 5.417], [8.233, 0.871, 7.395], [0.058, 4.29, 5.028], [7.106, 9.93, 9.348], [9.7, 5.176, 14.103], [3.808, 7.831, 9.012], [1.112, 4.947, 7.395], [1.286, 8.006, 5.748], [10.031, 1.276, 10.5], [3.565, 2.566, 10.246], [4.82, 10.1, 5.783], [6.773, 6.34, 7.181], [7.138, 4.539, 9.985], [9.922, 7.757, 9.551], [9.26, 3.594, 5.697], [5.319, 1.043, 6.273], [2.589, 3.218, 9.107], [5.438, 7.448, 13.132], [2.92, 1.773, 11.618], [9.29, 6.03, 7.378], [9.034, 8.709, 5.669], [0.013, 8.662, 5.02], [8.076, 6.075, 6.297], [2.578, 8.879, 5.359], [1.52, 6.485, 5.27], [8.101, 0.973, 5.772], [6.617, 9.704, 14.318], [4.964, 5.878, 12.899], [8.934, 7.472, 10.787], [9.44, 8.488, 11.995], [3.565, 8.89, 7.789], [4.25, 2.17, 5.877], [6.112, 9.627, 11.807], [7.381, 7.731, 10.503], [7.26, 6.518, 23.584], [6.515, 1.217, 20.184], [4.548, 6.755, 23.684], [2.241, 8.592, 19.082], [9.217, 11.378, 18.758], [6.376, 5.033, 12.798], [4.655, 8.393, 16.255], [4.664, 2.852, 23.723], [8.572, 1.404, 23.726], [2.145, 9.252, 15.686], [8.1, 5.173, 20.593], [7.256, 1.522, 18.199], [0.77, 11.43, 20.474], [7.329, 8.446, 22.897], [1.766, 4.711, 22.114], [5.626, 8.468, 24.116], [0.346, 4.635, 23.703], [4.102, 11.156, 16.122], [5.426, 8.2, 19.599], [10.079, 2.707, 19.745], [1.19, 5.099, 16.368], [1.872, 4.797, 18.256], [8.768, 2.409, 21.346], [6.288, 2.748, 14.113], [9.922, 10.226, 23.519], [0.618, 8.248, 20.38], [4.405, 6.365, 19.867], [8.291, 6.195, 18.253], [9.428, 6.639, 20.007], [8.388, 9.204, 24.29], [8.675, 7.328, 21.752], [9.538, 6.255, 23.277], [6.055, 3.102, 22.29], [9.941, 9.921, 20.002], [3.078, 3.262, 22.641], [5.258, 6.542, 21.869], [7.788, 0.895, 16.312], [2.694, 6.168, 23.12], [3.343, 1.144, 23.883], [8.847, 10.159, 21.808], [6.75, 5.024, 22.135], [3.36, 10.371, 18.785], [3.771, 10.817, 21.495], [8.476, 3.234, 18.639], [10.621, 7.915, 23.763], [4.537, 10.082, 23.353], [2.618, 1.628, 17.726], [7.965, 4.242, 14.035], [4.995, 4.802, 24.198], [5.856, 1.163, 23.843], [8.383, 4.442, 23.182], [5.659, 4.782, 20.269], [8.664, 8.49, 19.346], [7.023, 4.684, 18.811], [2.775, 5.065, 20.259], [9.749, 2.947, 23.06], [5.504, 5.932, 17.98], [0.57, 1.498, 23.67], [10.602, 5.006, 19.217], [5.148, 10.162, 19.951], [7.192, 1.262, 22.217], [7.449, 1.208, 14.347], [0.698, 9.556, 18.256], [3.241, 8.496, 23.579], [2.051, 1.366, 22.15], [8.927, 8.388, 16.32], [1.658, 7.973, 22.372], [6.163, 9.916, 21.95], [0.694, 3.114, 21.53], [0.352, 6.177, 21.684], [1.2, 9.942, 22.486], [3.101, 7.948, 20.789], [7.397, 5.026, 15.698], [10.377, 10.228, 13.913], [6.092, 10.328, 18.143], [1.324, 2.784, 18.691], [8.99, 2.534, 14.446], [10.038, 10.452, 16.48], [1.764, 8.954, 12.44], [0.426, 7.563, 14.305], [1.634, 5.948, 12.105], [6.14, 3.1, 17.718], [6.936, 8.159, 17.652], [9.619, 6.207, 16.259], [7.8, 1.151, 12.259], [3.348, 3.466, 17.381], [2.762, 6.831, 18.315], [4.111, 9.544, 13.702], [5.749, 3.099, 11.436], [1.444, 1.299, 16.324], [1.955, 2.733, 12.459], [3.779, 9.603, 15.451], [4.329, 1.452, 12.285], [0.301, 8.778, 13.151], [5.056, 4.407, 16.08], [1.352, 4.465, 13.88]]}, "run_times": ["melt and quench of 2 cells with the learned potential PET-MAD, 64 runs (168 atoms): 2,134 to 11,784 s each on 4 vCPUs (AMD EPYC, Intel Xeon).", "r²SCAN relaxation, 128 runs (168 atoms): 155 to 1,141 s each on 16 vCPUs (AMD EPYC, Intel Xeon).", "HSE06 single point, 4 runs (168 atoms): 984 to 2,833 s each on 16 vCPUs (AMD EPYC, Intel Xeon)."]}